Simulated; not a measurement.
{"formula": "Ti3Ni2Zn3", "space_group": "P-62m", "property": "orbital make-up of the electronic states", "method": {"name": "r²SCAN, with Löwdin's projections of the states", "program": "our DFT code", "known_error": "In our tests on 61 crystals, our DFT code and VASP agreed within 0.05 eV on a centre and 1 point on a share nine times in ten, but another choice of orbitals often changes a share by 10 to 60% of itself, and typically moves a centre by 0.1 eV, or by 0.3 for an early metal's d and 0.7 for a metal's p."}, "notes": ["Our DFT code projects the states on free atoms' orbitals, made orthogonal by Löwdin's method, and our own script averages over energy, so counts and shares are approximate.", "A shell's centre is the mean energy of the middle 80% of its filled states, over all its element's atoms, and its marks are the means around their 10% and 90% points. Its count includes its share of the bonds, so a formally empty shell has one too.", "In our tests against measurement (in arXiv:1505.05245 and arXiv:2007.11150), r²SCAN put the d states of Zn and Cd 1.6 to 3.2 eV too high.", "Energies are from the Fermi level, and states are counted down to −12 eV, or −17 for Ti 3d and Zn 3d. A shell may have gaps between its marks, so its centre is a mean and needn't be a level. Weight in a distant band can pull a mark far out, and the centre too.", "Densities of states are of both spins, and are converged to about 5%, except beside narrow peaks and in dips. Those at the Fermi level are averaged over about 0.1 eV, so beside a steep edge they take in its tail.", "The rest of the states lies in shells that aren't named, such as most elements' outer s, or in no orbital, as between the atoms. Most metals' empty p shells aren't projected on, so their neighbours' counts and shares take in part of that weight."], "values": {"filled_shells": {"Ti 3d": {"electrons_per_atom": 3.1, "centre_eV": -1.98, "lower_mark_eV": -4.6, "upper_mark_eV": -0.2}, "Ni 3d": {"electrons_per_atom": 8.8, "centre_eV": -2.79, "lower_mark_eV": -3.7, "upper_mark_eV": -1.7}, "Zn 3d": {"electrons_per_atom": 9.9, "centre_eV": -7.32, "lower_mark_eV": -7.7, "upper_mark_eV": -7.0}}, "states_at_the_fermi_level_per_eV_per_atom": 0.72, "mean_states_per_eV_per_atom_in_ranges_from_the_fermi_level": {"−1.5 to 0 eV": 0.66, "−0.3 to 0 eV": 0.78, "0 to 0.3 eV": 0.75, "0 to 1.5 eV": 0.9}, "shares_at_the_fermi_level_percent": {"Ti 3d": 61, "Ni 3d": 11, "Zn 3d": 1, "the rest": 27}, "states_at_the_fermi_level_per_eV_per_atom_of_its_element": {"Ti 3d": 1.17, "Ni 3d": 0.32, "Zn 3d": 0.016}}, "structure": {"cell": {"a": 6.583, "c": 3.04}, "sites": [["Ti", "3f", 0.4212, 0, 0], ["Ni", "2d", "1/3", "2/3", 0.5], ["Zn", "3g", 0.7703, 0, 0.5]], "relaxed_in": "r²SCAN", "starting_structure": "a calculated one from the Alexandria database"}, "ground_state": {"method": "r²SCAN", "program": "our DFT code", "energy_above_hull_meV_per_atom": 48, "magnetic_order": "none"}, "notes_on_the_results": {"notes": ["Within 1.5 eV of the Fermi level the density of states, per eV and atom and averaged over about 0.1 eV, is highest (1.67) at +0.50 eV. It stays above half of that from +0.28 to +0.62 eV. Within 1.5 eV of the Fermi level it is lowest (0.15) at +0.80 eV."]}, "run_times": {"this_property": ["Our DFT code, r²SCAN single point with density of states (8 atoms, 432 k-points, 3,168-point k-mesh for the density of states): 69 s on 4 vCPUs (AMD EPYC)."]}}